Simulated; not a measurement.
{"formula": "AgInGeS4", "space_group": "I-4", "property": "effective masses", "method": {"name": "r²SCAN+rVV10 without spin–orbit coupling or phonons, as the bare bands' conductivity masses, averaged over each edge's carriers at 300 K", "program": "The DFT code and BoltzTraP2 26.3.1", "known_error": "In our tests against HSE06 with spin–orbit coupling, r²SCAN's mean masses were 8% off for the electrons of 12 semiconductors and 13% off for the holes of nine, which were mostly too light."}, "notes": ["A carrier's mass is the harmonic mean over directions.", "The distance to the next band is the least at one k-point, among the states within 0.1 eV of the edge.", "Coordinates of k are in the reciprocal axes of the conventional cell.", "The remaining notes are on the crystal's structure and ground state.", "r²SCAN+rVV10 puts Cu's and Ag's filled d levels too high, so such a compound's gap is typically 0.6 to 1.1 eV too narrow, and can close."], "values": {"electron_mass_mₑ": 0.27, "electron_masses_by_direction_mₑ": {"in the ab plane": 0.25, "along c": 0.33}, "electron_density_of_states_mass_mₑ": 0.26, "effective_density_of_conduction_states_at_300_K_per_cm3": 3.4e+18, "conduction_bottom_at": "Γ", "distance_to_the_next_conduction_band_eV": 1.32, "hole_mass_mₑ": 2.0, "hole_masses_by_direction_mₑ": {"in the ab plane": 2.2, "along c": 1.7}, "hole_density_of_states_mass_mₑ": 4.7, "effective_density_of_valence_states_at_300_K_per_cm3": 2.6e+20, "valence_top_at": "zone-boundary point k = (0.5, 0.5, 0)", "distance_to_the_next_valence_band_eV": 0.0}, "structure": {"cell": {"a": 5.84, "c": 9.918}, "sites": [["Ag", "2a", 0, 0, 0], ["In", "2b", 0, 0, 0.5], ["Ge", "2c", 0, 0.5, 0.25], ["S", "8g", 0.232, 0.2601, 0.3579]], "relaxed_in": "r²SCAN+rVV10", "starting_structure": "a calculated one from the Alexandria database"}, "ground_state": {"method": "r²SCAN+rVV10", "program": "dft", "energy_above_hull_meV_per_atom": 4, "magnetic_order": "none"}, "run_times": {"this_property": ["r²SCAN+rVV10 single point with band energies, 2 runs (7 atoms, 4×4×4 k-mesh): 12 s (bands at 48 k-points) and 14 s (bands at 68 k-points) on 4 vCPUs (AMD EPYC).", "r²SCAN+rVV10 single point with band energies, 4 runs (7 atoms, 4×4×4 k-mesh): from 12 s (bands at 320 k-points) to 16 s (bands at 261 k-points) on 16 vCPUs (AMD EPYC), summing to 56 s.", "BoltzTraP2, band interpolation and Boltzmann transport (7 atoms, 4 bands, 624 irreducible k-points): 20 s on 4 vCPUs (AMD EPYC).", "Together these used 18 vCPU-minutes."]}}